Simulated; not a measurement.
{"formula": "GeSbTe3", "space_group": "R-3", "property": "surface energy and band edges", "of": {"face": "(0 0 0 1)", "termination": "3 Te, with Ge at 0.77 Å beneath it as cut"}, "method": {"name": "r²SCAN+rVV10 on a slab, with HSE06 for the band edges that are marked so", "program": "dft", "known_error": "In our tests on ten faces, ionisation energies were on average 0.4 eV off in HSE06 and 0.8 in r²SCAN, and up to 1.1 and 1.7 too low (MgO), and seven faces' affinities 0.3 and 0.4 eV off on average, and up to 0.9 and 1.2; the surface energy is untested."}, "notes": ["Layers, chains or molecules can stay where the learned potential left them, with forces under the limit, so the outer atoms' moves are unsure.", "The cut breaks no bond between nearest neighbours.", "The slab is bare and stoichiometric. A learned potential (PET-OMat) chose its cut and starting positions, from which r²SCAN+rVV10 relaxed it, with its middle held. A reconstruction may have been missed.", "The remaining notes are on the crystal's structure and ground state.", "The ground state's two gaps alone don't show whether spin–orbit coupling has inverted the bands.", "Without spin–orbit coupling, a narrow gap in r²SCAN+rVV10 of a compound of Sb, Te, Hg or Tl can be too wide as well as too narrow.", "With spin–orbit coupling a gap in r²SCAN+rVV10 is usually too narrow, unless the bands are inverted, so it needn't be nearer the real one than the gap without."], "caution": "Some of these results are doubtful; see the notes after them.", "values": {"surface_energy_J_per_m2": 0.15, "cleavage_energy_meV_per_A2": 19.3, "ionisation_energy_eV": 4.72, "electron_affinity_eV": 4.37, "ionisation_energy_hse06_eV": 4.82, "electron_affinity_hse06_eV": 4.27, "gap_at_face_eV": 0.35, "tensile_surface_stress_averaged_over_directions_N_per_m": 0.1, "outer_atoms_move_out_from_slab_middle_A": {"Te": 0.01}}, "structure": {"cell": {"a": 7.268, "c": 21.449}, "sites": [["Ge", "6c", 0, 0, 0.056], ["Sb", "6c", 0, 0, 0.3337], ["Te", "18f", 0.0023, 0.342, 0.9079]], "relaxed_in": "r²SCAN+rVV10", "starting_structure": "a guess, made by putting other elements into another crystal's structure, and relaxing or resizing it with learned potentials", "slab": {"atoms": 30, "thickness_A": 21.4, "surface_cell": {"a": 7.27, "b": 7.27, "gamma": 120.0}}}, "ground_state": {"method": "r²SCAN+rVV10", "program": "dft", "energy_above_hull_meV_per_atom": 0, "magnetic_order": "none"}, "notes_on_the_results": {"notes": ["The values leave out spin–orbit coupling, which takes the crystal's gap from 0.35 to 0.20 eV, and can move both band edges. If it inverts the bands, the real face may have states that cross the gap.", "The remaining notes are on the crystal's structure and ground state.", "An estimate puts this formula's other structure higher. It rests on a stored DFT result in the DFT code's r²SCAN+D4, shifted by a fit to the scale of the DFT code's r²SCAN+rVV10. Only the shift depends on a structure that a learned potential relaxed."]}, "run_times": {"this_property": ["The learned potential PET-OMat, first guess at the structure, which DFT may not use (10 atoms): 11 s on 4 vCPUs (AMD EPYC).", "The learned potential PET-OMat, screening and relaxations of candidate slabs, 3 runs (at most 128 atoms): from 54 s (1 face) to 4.4 min (14 faces) on 16 vCPUs, summing to 6.3 min.", "r²SCAN+rVV10 relaxation in a fixed cell, 9 runs (cell with vacuum): from 14 s (30 atoms, 16 k-points, 2 steps) to 2.0 min (60 atoms, 8 k-points, 6 steps) on 16 vCPUs (AMD EPYC), summing to 9.5 min.", "r²SCAN+rVV10 single point, 4 runs: from 13 s (10 atoms, 80 k-points) to 18 s (10 atoms, 108 k-points) on 4 vCPUs (AMD EPYC), summing to 59 s.", "r²SCAN+rVV10 single point, 12 runs: from 11 s (10 atoms, 104 k-points) to 89 s (50 atoms, 40 k-points, cell with vacuum) on 16 vCPUs (AMD EPYC), summing to 6.9 min.", "r²SCAN+rVV10 single point with band energies, 3 runs (cell with vacuum): from 16 s (30 atoms, 16 k-points, bands at 8 k-points) to 1.9 min (60 atoms, 8 k-points, bands at 17 k-points) on 16 vCPUs (AMD EPYC), summing to 3.4 min.", "r²SCAN+rVV10 single point with band energies (10 atoms, 4×4×4 k-mesh, bands at 1 k-point): 6 s on 4 vCPUs (AMD EPYC).", "HSE06 single point with band energies (10 atoms, 4×4×4 k-mesh, bands at 1 k-point): 38 s on 16 vCPUs (AMD EPYC).", "HSE06 single point, 3 runs (cell with vacuum): from 5.1 min (20 atoms, 9 k-points) to 2.0 h (30 atoms, 6 k-points) on 16 vCPUs (AMD EPYC), summing to 3.6 h.", "HSE06 single point (40 atoms, 3 k-points, cell with vacuum): 39 min on 32 vCPUs (AMD EPYC).", "Together these used 86 vCPU-hours.", "These runs were for 4 cuts of its faces together."]}}